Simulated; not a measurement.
{"formula": "HfSi", "space_group": "Pnma", "property": "relaxed structure and ground state", "method": {"name": "revPBE+D3", "program": "dft", "in_general": "The crystal is relaxed with density functional theory in a plane-wave PAW code, using revPBE+D3, with spin. That is revPBE, a GGA functional, with the D3(BJ) correction for dispersion forces. DFT starts from a learned potential's guess (PET-MAD or PET-OMat) where that lies near the starting structure, and from the starting structure too where the guess goes far. A few collinear magnetic orders are tried wherever a moment survives, and the relaxation keeps the starting symmetry unless such an order lowers it. All this is at 0 K, for perfectly ordered crystals, without zero-point energy, spin–orbit coupling or a Hubbard U."}, "values": {"volume_Å3_per_atom": 16.43, "density_g_per_cm3": 10.44, "formation_energy_eV_per_atom": -0.968, "band_gap_eV": 0.0, "magnetic_order": "none"}, "structure": {"cell": {"a": 6.794, "b": 3.732, "c": 5.185}, "sites": [["Hf", "4c", 0.1748, 0.25, 0.1254], ["Si", "4c", 0.0435, 0.25, 0.6396]], "relaxed_in": "revPBE+D3", "starting_structure": "a measured one from the Crystallography Open Database", "before_relaxation": {"space_group": "Pnma", "cell": {"a": 6.889, "b": 3.772, "c": 5.223}, "sites": [["Hf", "4c", 0.178, 0.25, 0.124], ["Si", "4c", 0.04, 0.25, 0.63]]}}, "measured": ["Measured at an unlisted temperature: a = 6.889 Å, b = 3.772 Å and c = 5.223 Å (Russian Metallurgy, page 128, 1969; COD 1538648). The relaxed volume is 3.1% smaller. In the measured cell, the relaxed fractional coordinates put every atom within 0.06 Å of its measured place."], "notes_on_the_results": {"notes": ["Relaxed HfSi: space group Pnma, 8 atoms in the primitive cell, 16.43 Å³ per atom, 10.44 g/cm³", "Neighbours: Hf has 7 Si at 2.67 to 2.86 Å and 10 Hf at 3.29 to 3.73 Å. Si has 2 Si at 2.43 Å and 7 Hf at 2.67 to 2.86 Å.", "Formation energy: −0.968 eV per atom, from hcp Hf (space group P6_3/mmc) and Si (space group Fd-3m).", "Magnetism: no moments. No lower state came from starting with parallel spins.", "Band gap (revPBE+D3): none, as the valence and conduction bands overlap, by at least 0.62 eV. The density of states at the Fermi level, averaged over about 0.1 eV, is 0.20 per eV per atom."]}, "run_times": {"this_calculation": ["revPBE+D3 single point, 5 runs (8 atoms): from 12 s (240 k-points, light settings) to 28 s (660 k-points) on 4 vCPUs (Intel Xeon), summing to 87 s.", "revPBE+D3 relaxation (8 atoms, 280 k-points, 6 steps): 20 s on 4 vCPUs (Intel Xeon).", "revPBE+D3 relaxation (8 atoms, 660 k-points, 3 steps): 5 s on 16 vCPUs (AMD EPYC).", "revPBE+D3 single point with band energies, 3 runs (8 atoms, 360 k-points): from 11 s (bands at 25 k-points) to 33 s (bands at 290 k-points) on 4 vCPUs (Intel Xeon), summing to 57 s.", "revPBE+D3 single point with band energies (8 atoms, 360 k-points, bands at 915 k-points): 28 s on 16 vCPUs (AMD EPYC).", "s-dftd3, D3 dispersion energies at several volumes (8 atoms): 1 s on 4 vCPUs (Intel Xeon).", "Together these used 20 vCPU-minutes."]}}